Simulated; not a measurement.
{"formula": "CdSc2S4", "space_group": "Fd-3m", "property": "relaxed structure and ground state", "method": {"name": "r²SCAN0", "program": "dft", "in_general": "The crystal is relaxed with density functional theory in a plane-wave PAW code, using r²SCAN0, a hybrid of r²SCAN with a quarter of exact exchange, with spin. DFT starts from a learned potential's guess (PET-MAD or PET-OMat) where that lies near the starting structure, and from the starting structure too where the guess goes far. A few collinear magnetic orders are tried wherever a moment survives, and the relaxation keeps the starting symmetry unless such an order lowers it. All this is at 0 K, for perfectly ordered crystals, without zero-point energy, spin–orbit coupling, a Hubbard U or long-range dispersion forces. Here r²SCAN relaxes each crystal first and searches its magnetic orders. r²SCAN0 then relaxes it again on a coarser k-mesh, and its energy is corrected to the usual mesh by the change that r²SCAN shows between the two. In HSE06, where we tested it, that leaves an error of about 2 meV per atom in an insulator, and up to 20 in a metal. Where both functionals give a crystal no moments and a gap of over 0.15 eV, and r²SCAN shows that the coarser mesh displaces its structure, that is corrected in the same way.", "caveats": ["r²SCAN0 is meant for wide gaps. In our tests, those that it put under 5 eV were 0.8 eV too wide on average."]}, "structure": {"origin_choice": 2, "cell": {"a": 10.751}, "sites": [["Cd", "8a", 0.125, 0.125, 0.125], ["Sc", "16d", 0.5, 0.5, 0.5], ["S", "32e", 0.2602, 0.2602, 0.2602]], "relaxed_in": "r²SCAN0", "starting_structure": "a calculated one from the Materials Project", "before_relaxation": {"space_group": "Fd-3m", "origin_choice": 2, "cell": {"a": 10.79}, "sites": [["Cd", "8a", 0.125, 0.125, 0.125], ["Sc", "16d", 0.5, 0.5, 0.5], ["S", "32e", 0.2603, 0.2603, 0.2603]]}}, "values": {"volume_Å3_per_atom": 22.19, "density_g_per_cm3": 3.53, "formation_energy_eV_per_atom": -1.936, "band_gap_eV": 2.93, "least_direct_gap_eV": 2.93, "magnetic_order": "none"}, "notes_on_the_results": {"notes": ["Relaxed CdSc₂S₄: space group Fd-3m, 14 atoms in the primitive cell, 22.19 Å³ per atom, 3.53 g/cm³", "Neighbours: Cd has 4 S at 2.52 Å [CdS₄ tetrahedron]. Sc has 6 S at 2.58 Å [ScS₆ octahedron, angles 85 to 95°]. S has 1 Cd at 2.52 Å and 3 Sc at 2.58 Å. The shortest Sc–Sc distance is 3.80 Å.", "Formation energy: −1.936 eV per atom, from hcp Cd (space group P6_3/mmc), hcp Sc (space group P6_3/mmc, ferromagnetic in the lowest state that our search found in r²SCAN0, unlike the real metal) and orthorhombic S₈ (space group Fddd).", "Magnetism: no moments.", "r²SCAN had relaxed the crystal to 22.33 Å³ per atom.", "Band gap (r²SCAN0): 2.93 eV, direct, at Γ. On this structure r²SCAN's gap is 1.35 eV, and direct. r²SCAN0 is meant for wide gaps. In our tests, those that it put under 5 eV were 0.8 eV too wide on average."]}, "run_times": {"this_calculation": ["r²SCAN single point, 4 runs (14 atoms): from 6 s (16 k-points) to 13 s (128 k-points) on 4 vCPUs (AMD EPYC), summing to 37 s.", "r²SCAN relaxation (14 atoms, 3×3×3 k-mesh, 3 steps): 8 s on 4 vCPUs (AMD EPYC).", "r²SCAN0 relaxation (14 atoms, 16 k-points, 4 steps): 33 s on 16 vCPUs (Intel Xeon).", "r²SCAN single point with band energies, 2 runs (14 atoms, 3×3×3 k-mesh): 9 s (bands at 20 k-points) and 9 s (bands at 2 k-points) on 4 vCPUs (AMD EPYC).", "r²SCAN0 single point (14 atoms, 4×4×4 k-mesh): 39 s on 16 vCPUs (AMD EPYC).", "Together these used 23 vCPU-minutes."]}}